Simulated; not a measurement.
{"kind": "a ferroelectric domain wall's energy and its barrier to moving", "material": "ZrO₂", "phase": "the polar orthorhombic phase (Pca2₁), with its long axis a, its polar and spacer layers of oxygen stacked along b, and its polar axis c. Its non-polar parent is taken as the cubic fluorite", "condition": "a bulk crystal strained across its polar axis, by +2% in both directions, with c relaxed, as in a film", "wall": "180° wall on (010), with the tetragonal pattern reversed and the polar layers shifted by half a cell", "domains": "B is A under the operation (−a,−b,−c) about a cation's site of the cubic fluorite. The tetragonal pattern is the oxygen columns' alternating shift along a.", "route": "As the wall moves, each oxygen stays within its own tetrahedron of cations.", "method": "Plane-wave PAW DFT at 0 K, with no applied field and no zero-point energy, in our DFT code, whose builds are named with the runs below. The main method is r²SCAN+rVV10, on whose forces the structures were relaxed. The periodic cell has 132 sites and two walls, and is 57 Å long. Its first two vectors are the single domain's, and its third was free, under that domain's own stress, so that the energies are enthalpies. The two domains were joined at a plane and relaxed. After a first, narrower search, the learned potential PET-MAD relaxed 180 shaken or shifted copies of one wall, in 2 rounds that each began from the lowest form so far. DFT relaxed 1 form, that of the first search included, each with the second wall made an image of the first, and the wall's energy is half of the cell's excess. A form was barred if it changed the middle of a domain, moved the wall, left over 11.5 Å with no polar row, had a monoclinic layer or reversed the polarisation more than once. The step is a climbing elastic band of 25 images, on which one wall moves by 5.16 Å to its next like place, everywhere at once. PET-MAD relaxed 12 starting paths, and DFT 2 of them, with steps that the potential proposed. For those starts and steps, a rough term for long-range electric fields was added to the potential. r²SCAN and PBEsol each relaxed the main method's form again, on its own relaxed crystal's lattice, and its band too if that form lasted. The values in LDA and HSE06 are single points on the main method's structures, stretched to each one's own lattice, which tend to agree better than separate relaxations would. Our DFT code's energies are on a 4×4×1 k-mesh through Γ, where the relaxations had it shifted, at a cutoff of 540 eV (510 in HSE06). Its search for lower electronic states was on for each of those points, which were closed shells, without spin. A real wall moves far more easily, by small nuclei and with the help of heat.", "numerical_checks": "In a few early wurtzites and PbTiO₃, VASP's wall energies and barriers on the same structures lay within 3% of these. In 19 walls a search three times as wide changed no energy by over 0.1%, and lowered no barrier by over 3.4 mJ/m² (7%). In short cells of 17 wurtzites and PbTiO₃ the RPA's wall energies lay 3 to 14% over r²SCAN's, and its barriers within 9%. In AgI, CuI and CuBr its energies were 25 to 290% higher, and its barriers up to 41%. In nine fluorites its energies lay within 3%, but for the Pbca wall's, which were about 10 mJ/m² (35 to 71%) lower, and its barriers were up to 54% higher. In longer cells GaN's values moved by under 1%, and the energy and barrier of PbTiO₃'s 90° wall by 1.5 and 11%.", "series": ["The 180° wall on (010), with the tetragonal pattern reversed and the polar layers shifted by half a cell, moving so that each oxygen stays within its own tetrahedron of cations, in bulk ZrO₂ that is strained across its polar axis, changing the biaxial strain"], "lab_check": "No measured wall energy, barrier or binding energy was found for HfO₂ or ZrO₂, so these values are unchecked. Of the first twelve 180° walls calculated in Hf₀.₅Zr₀.₅O₂, the main method's lowest is the one that is locally Pbca, which is the one that has been imaged (PMC8814215). That is a weak test, since earlier calculations agree. A preprint's line scans find more La at two of HfO₂'s walls than in the domains (arXiv:2603.15041), and our mark, set beforehand, was that La paired with a vacancy binds by over 0.05 eV at more than half of the walls. It does so at four of the six that were calculated, one of them by only 0.07 eV, and the other two give no binding, since the vacancy hops. That too is weak, as it tests only a sign, and our rule for telling a hop was settled after those runs.", "doubts": ["A step of this wall has several routes, often within about a tenth of each other, which the methods rank differently. All follow the main method's here, so another's own barrier can be lower, the LDA's perhaps by a third.", "Some of these results are doubtful; see the notes after them."], "barrier_to_one_step_mJ_per_m2": {"r²SCAN+rVV10": 309.0, "r²SCAN": 275.8, "PBEsol": 284.0, "LDA": 343.8, "HSE06": 255.3}, "frame": "The wall lies in the xy plane, with the domain A above it and B below, and a step moves it upwards, so that B grows. From the non-polar parent, A's cations are shifted against its anions towards +x, and B's towards −x, and at a 90° wall both towards +z as well. A row is a line of atoms along x.", "in_r²SCAN+rVV10": {"single_domain": {"lattice_Å": {"a": 5.377, "b": 5.162, "c": 5.025}, "tensile_stress_GPa": {"a": 7.7, "b": 8.5, "c": 0.0}, "change_of_polarisation_as_the_wall_passes_by_Berry_phases_µC_per_cm2": 91.0}, "expansion_across_the_wall_pm": 3, "offset_of_A's_cation_lattice_from_B's_along_x_and_y_pm": [-12, 0], "form": "The wall has split in two. The polarisation reverses across one spacer layer, as in the antipolar phase (Pbca), and the extra layer lies within one domain, between polar layers of the same sign.", "rows_across_the_wall": {"columns": "element, height above the wall (Å), shift along x (Å) from the middle of its four cations in the cubic parent", "rows": ["O -6.7 -0.001", "O -6.7 0.000", "O -4.1 0.577", "O -4.1 0.591", "O -1.6 0.014", "O -1.6 -0.017", "O 1.0 -0.550", "O 1.0 -0.513", "O 3.6 -0.003", "O 3.6 -0.058", "O 6.2 -0.118", "O 6.2 -0.018", "O 8.8 -0.429", "O 8.8 -0.456"]}, "bonds_and_charges": {"about": "An ion's neighbours are the counter-ions within 1.27 times the mean of its three shortest bonds.", "in_a_domain": {"Zr": {"ions_by_number_of_neighbours": {"7": 4}, "shortest_mean_longest_bond_Å": [2.052, 2.181, 2.329], "least_and_most_Bader_charge": [2.69, 2.69]}, "O": {"least_and_most_Bader_charge": [-1.35, -1.34]}}, "within_2.9_Å_of_the_wall": {"Zr": {"ions_by_number_of_neighbours": {"7": 6}, "shortest_mean_longest_bond_Å": [2.042, 2.182, 2.429], "least_and_most_Bader_charge": [2.69, 2.69]}, "O": {"least_and_most_Bader_charge": [-1.36, -1.33]}}, "the_same_at_the_top_of_the_step": {"Zr": {"ions_by_number_of_neighbours": {"6": 2, "7": 4}, "shortest_mean_longest_bond_Å": [2.014, 2.177, 2.554], "least_and_most_Bader_charge": [2.68, 2.7]}, "O": {"least_and_most_Bader_charge": [-1.36, -1.33]}}}, "step": {"wall's_area_in_the_cell_Å2": 27.0, "images'_energies_meV": [0, 168, 251, 372, 389, 357, 329, 312, 230, 143, 10, 216, 385, 519, 456, 400, 399, 402, 460, 521, 412, 305, 236, 205, 178, 77, -1], "share_of_the_step's_dipole_by_formal_charges": [0.0, -0.11, -0.08, -0.21, -0.37, -0.54, -0.63, -0.81, -0.99, -0.17, -0.1, 0.03, -0.04, -0.01, 0.21, 0.39, 0.47, 0.52, 0.72, 0.9, 0.94, 0.91, 0.88, 0.87, 0.9, 0.96, 1.0], "furthest_move": "O, by 1.71 Å"}}, "in_r²SCAN": {"lattice_Å": {"a": 5.392, "b": 5.173, "c": 5.043}, "tensile_stress_GPa": {"a": 7.0, "b": 8.2, "c": 0.0}, "change_of_polarisation_as_the_wall_passes_by_Berry_phases_µC_per_cm2": 84.7}, "in_PBEsol": {"lattice_Å": {"a": 5.362, "b": 5.151, "c": 5.01}, "tensile_stress_GPa": {"a": 7.5, "b": 8.2, "c": 0.0}, "change_of_polarisation_as_the_wall_passes_by_Berry_phases_µC_per_cm2": 93.1}, "band_edges": {"about": "On the k-mesh, with the potentials lined up in the middles of the domains.", "r²SCAN+rVV10": {"gap_of_a_single_domain_eV": 4.395, "gap_of_the_cell_with_walls_eV": 4.181, "shifts_of_its_valence_and_conduction_edges_eV": [0.05, -0.16]}, "HSE06": {"gap_of_a_single_domain_eV": 5.522, "gap_of_the_cell_with_walls_eV": 5.296, "shifts_of_its_valence_and_conduction_edges_eV": [0.06, -0.17]}}, "structure_in_r²SCAN+rVV10": {"about": "The atoms within 5.5 Å of the plane where the domains were joined, in Å.", "cell": [[5.025, 0.0, 0.0], [0.0, 5.377, 0.0], [0.001, 0.002, 56.845]], "atoms": ["Zr 0.067 -0.165 -5.258", "Zr 2.579 2.859 -5.258", "O 1.880 1.988 -3.523", "O 4.393 0.706 -3.523", "O 1.894 4.677 -4.258", "O 4.406 3.394 -4.258", "Zr 0.027 2.514 -2.516", "Zr 2.539 0.180 -2.516", "O 1.292 1.298 -1.126", "O 3.804 1.397 -1.125", "O 1.261 4.097 -1.516", "O 3.773 3.974 -1.516", "Zr 0.017 -0.165 -0.126", "Zr 2.530 2.859 -0.126", "O 0.679 0.731 1.586", "O 3.192 1.964 1.587", "O 0.717 3.430 0.915", "O 3.229 4.641 0.915", "Zr -0.071 2.560 2.604", "Zr 2.441 0.134 2.604", "O 1.236 1.615 3.946", "O 3.749 1.080 3.947", "O 1.182 4.294 3.752", "O 3.695 3.776 3.753", "Zr 0.038 -0.016 5.136", "Zr 2.550 2.710 5.137"]}, "notes_on_the_results": {"doubts": ["In r²SCAN: The band passes a form that lies at least 29 meV below both its ends (6% of its height), which the values leave out.", "In PBEsol: Even after images were added, an atom moves by over 0.45 Å between two on the band's upper part, so a hump could lie between them."]}, "run_times": ["r²SCAN+rVV10 relaxation of the unit cell in our DFT code, with starts or steps proposed by the learned potential PET-MAD, and its Berry phases, 2 runs (12 atoms): 42 to 110 s each on 8 vCPUs (AMD EPYC).", "r²SCAN+rVV10 relaxations and elastic bands of a clean wall in our DFT code, with starts or steps proposed by the learned potential PET-MAD and a rough term for long-range fields (132 atoms): 10,774 s on 16 vCPUs (AMD EPYC).", "search for a wall's forms by the learned potential PET-MAD, with a rough term for long-range fields, 2 runs (132 atoms): 755 to 1,235 s each on 16 vCPUs (AMD EPYC).", "r²SCAN+rVV10 relaxation of a clean wall in our DFT code, with starts or steps proposed by the learned potential PET-MAD, 2 runs (132 atoms): 235 to 422 s each on 16 vCPUs (AMD EPYC, Intel Xeon).", "search for a wall's paths by the learned potential PET-MAD, with a rough term for long-range fields (132 atoms): 2,553 s on 16 vCPUs (Intel Xeon).", "r²SCAN+rVV10 elastic band of a clean wall in our DFT code, with starts or steps proposed by the learned potential PET-MAD and a rough term for long-range fields, 5 runs (132 atoms): 3,725 to 7,188 s each on 16 vCPUs (AMD EPYC, AMD EPYC 9755, Intel Xeon 6975P-C).", "r²SCAN+rVV10 single points in our DFT code, with a search for lower electronic states (132 atoms): 1,468 s on 16 vCPUs (Intel Xeon Platinum 8488C).", "LDA relaxation of the unit cell in our DFT code, with starts or steps proposed by the learned potential PET-MAD, and its Berry phases, 2 runs (12 atoms): 42 to 56 s each on 8 vCPUs (AMD EPYC).", "LDA single points in our DFT code, with a search for lower electronic states (132 atoms): 311 s on 16 vCPUs (AMD EPYC 9755).", "HSE06 relaxation of the unit cell in our DFT code, with starts or steps proposed by the learned potential PET-MAD, 2 runs (12 atoms): 51 to 61 s each on 8 vCPUs (AMD EPYC).", "HSE06 single points in our DFT code, with a search for lower electronic states (132 atoms): 110 s on one H100.", "r²SCAN relaxation of the unit cell in our DFT code, with starts or steps proposed by the learned potential PET-MAD, and its Berry phases, 2 runs (12 atoms): 49 to 111 s each on 8 vCPUs (AMD EPYC).", "r²SCAN relaxations and elastic bands of a clean wall in our DFT code, with starts or steps proposed by the learned potential PET-MAD and a rough term for long-range fields (132 atoms): 8,492 s on 16 vCPUs (AMD EPYC).", "r²SCAN relaxation of a clean wall in our DFT code, with starts or steps proposed by the learned potential PET-MAD, 2 runs (132 atoms): 235 to 785 s each on 16 vCPUs (AMD EPYC 9755, Intel Xeon Platinum 8259CL).", "r²SCAN elastic band of a clean wall in our DFT code, with starts or steps proposed by the learned potential PET-MAD and a rough term for long-range fields, 2 runs (132 atoms): 1,855 to 6,763 s each on 16 vCPUs (AMD EPYC, Intel Xeon).", "r²SCAN single points in our DFT code, with a search for lower electronic states (132 atoms): 623 s on 16 vCPUs (AMD EPYC).", "PBEsol relaxation of the unit cell in our DFT code, with starts or steps proposed by the learned potential PET-MAD, and its Berry phases, 2 runs (12 atoms): 51 to 57 s each on 8 vCPUs (AMD EPYC).", "PBEsol relaxations and elastic bands of a clean wall in our DFT code, with starts or steps proposed by the learned potential PET-MAD and a rough term for long-range fields (132 atoms): 26,748 s on 16 vCPUs (Intel Xeon).", "PBEsol relaxation of a clean wall in our DFT code, with starts or steps proposed by the learned potential PET-MAD, 2 runs (132 atoms): 203 to 224 s each on 16 vCPUs (AMD EPYC 9755).", "PBEsol elastic band of a clean wall in our DFT code, with starts or steps proposed by the learned potential PET-MAD and a rough term for long-range fields, 4 runs (132 atoms): 1,773 to 5,186 s each on 16 vCPUs (AMD EPYC, Intel Xeon 6975P-C).", "PBEsol single points in our DFT code, with a search for lower electronic states (132 atoms): 139 s on 16 vCPUs (AMD EPYC)."]}